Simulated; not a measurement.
{"formula": "ScHf2Al6", "space_group": "P6/mmm", "property": "Bader charges", "method": {"name": "r²SCAN, with Bader's analysis of the density", "program": "our DFT code", "known_error": "In our tests on over 100 crystals, our DFT code's and VASP's mean charges of an element differed by 0.01 e in the median, and by about 0.3 e at most, in perchlorates, where our DFT code's match a calculation with all the electrons."}, "notes": ["A Bader charge is not an oxidation state: in a salt it's usually smaller, and in an alloy it also counts how the atoms share the space.", "Our own script averages the atoms' charges, and gives any maximum of the density on a bond between two like atoms of a non-metal or metalloid to those atoms.", "Electrons between the atoms, as in an electride, count as an atom's unless the density has a maximum there.", "The values leave out spin–orbit coupling."], "values": {"mean_charges_e": {"Sc": 1.33, "Hf": 0.99, "Al": -0.55}, "mean_basin_volumes_Å3": {"Sc": 11.9, "Hf": 16.7, "Al": 18.9}}, "structure": {"cell": {"a": 7.659, "c": 3.124}, "sites": [["Sc", "1a", 0, 0, 0], ["Hf", "2c", "1/3", "2/3", 0], ["Al", "6k", 0.3336, 0, 0.5]], "relaxed_in": "r²SCAN", "starting_structure": "a calculated one from the Alexandria database"}, "ground_state": {"method": "r²SCAN", "program": "our DFT code", "energy_above_hull_meV_per_atom": 85, "magnetic_order": "none"}, "run_times": {"this_property": ["Our DFT code, r²SCAN single point with Bader charges (9 atoms, 784 k-points): 23 s on 4 vCPUs (AMD EPYC)."]}}